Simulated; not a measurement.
{"film": "amorphous In–Y oxide (In:Y = 5:1)", "defect": "an oxygen vacancy", "series": "Oxygen vacancies in amorphous In–Y oxide (In:Y = 5:1), from site to site", "method": "Plane-wave PAW DFT in our DFT code, at the one k-point (¼, ¼, ¼) and at the film's own fixed lattice. r²SCAN found the structures, with the middle of a smooth cutoff at 330 eV in the searches and then at 540 eV. HSE06, DD-PBE0 and HISS are single points at those structures, at 510 eV. DD-PBE0 has 1/ε∞ = 0.248 of exact exchange, by the film's calculated ε∞, and HISS is a double range-separated hybrid. An even number of electrons was relaxed without spin, and then tested for a lower magnetic state in r²SCAN, but in the hybrids only at saddles with a narrow gap. \"HSE06, relaxed\" is no single point, but has each structure converged again in HSE06. At each charge DFT relaxed starting structures about the site, and for a full shell that stayed there a learned potential proposed more. The lowest form at the site was taken, which needn't be the lowest in the cell. Where hops were searched, it then settled, step by step, into any lower minimum that it reaches with its electrons kept, either over less than 0.2 eV or, if that minimum is no hop away, by a way no higher than its lowest hop. Values are for the settled form unless they say otherwise. A vacancy lies at that O site of the perfect film which is left over when all O are matched to those by the least movement, so it can move while trapped electrons stay on some of the same metals. An ionised one often settles at another site, and its main level then includes that move. Annealing, which wasn't done, would let an ionised one find lower sites and the glass close up further about it, and so raise its levels. Where no other start held two electrons, some moved metals or an O by 1 to 3 Å to make room for them, and how fast such a form arises is unknown. A formation energy has the Fermi level at the conduction edge, counts O from ½O₂ and H from ½H₂ at rest, and has Kumagai and Oba's correction for a charge's images. A level (q/q′) is the Fermi level at which those charges tie. Levels are counted from the same method's conduction edge in the perfect cell, with its atoms at rest, so a negative one is in the gap and a positive one in the band. That edge is at Γ, from a 2×2×2 mesh. Electrons that spread over more than a quarter of the atoms are the band's, and give no value. Atoms' shares and charges, lengths and harmonic wavenumbers are r²SCAN's. A free energy adds the ideal gas and three modes for each atom that comes or goes, and no other change in the film's vibrations or edges. To see whether the glass itself had relaxed, each full shell's form was undone, with any missing O put back in the best of up to 25 holes. A form one hop away wasn't, and may include such a gain. It's the end of one of the lowest few hops, and others may end lower. A metal counts as bonded to O and to H within 2.65 and 2.45 Å for In and 2.95 and 2.7 Å for Y. A bond to O is broken or made if it passes that by 0.15 Å on both sides. Coordinates are in Å from the O, the vacant site, the H or the middle of two H.", "film's_making": "The film is modelled by 6 cubic and periodic cells of 150 atoms, with no surface and no hydrogen of their own. They're fully oxidised (In at +3, Y at +3), so no cation dopes them, and they have no carriers. A learned potential cooled each from a melt, at 30 K/ps from 1,900 to 700 K, at no pressure. Its cations began mixed at random, and cells so small can't show whether they would separate. 2 more of this film's cells were dropped for beginning to crystallise. r²SCAN relaxed the cells to zero pressure, though a cube keeps a shear stress, mostly of 1 to 2 GPa, and aged them: it put a vacancy (neutral, and +2) or a proton at each O, or a hydride beside each metal atom, relaxed, undid that and relaxed again, and kept forms that were over 0.04 eV lower with no O–O or metal–metal bond. A wider search can still find lower ones. A sputtered or ALD film isn't made so, and its structure may differ.", "known_errors": "A random sample of defects was repeated, across some tens of amorphous oxides of In or Sn with various other cations. At the same structures, 34 r²SCAN levels differed in VASP by 0.03 eV, and 70 formation energies by 0.05 (root mean squares; 2 and 4% of the gap). From each method's conduction edge, 136 levels lay on average 0.53 eV higher in r²SCAN than in the RPA with G₀W₀'s edge, and 0.38 higher in HSE06 (20 and 14% of G₀W₀'s gap). DD-PBE0's and HISS's differed from the RPA's by 2 and 4% of it (root mean squares), though their gaps are 19 and 23% wider. None of those was a one-electron level, or that of a hydroxyl's own search. The following tests are of the same methods in amorphous In–Ga–Zn oxides, and not in this film. At 34 sites r²SCAN's search was repeated with twice the effort and another seed. Of their 60 forms, 49 kept their energy within 0.05 eV. Seven came out lower, by up to 0.4 eV (about 30% of r²SCAN's gap), and four higher, by up to 0.75. Forms in five compositions were relaxed again in cells eight times as large, in r²SCAN at the lower cutoff and with no new search. Some bare vacancies then gave their electrons to the band, and fell by 0.4 to 1.5 eV (30% of r²SCAN's gap or more), so the small cell can hold forms that a film wouldn't. They were all three neutral ones whose filled level lay within 0.3 eV of the conduction edge, three of 13 from there to 0.7, and seven of nine at +1 within 0.6, but none of 13 deeper forms. With electrons kept at the defect, 39 levels moved by 0.05 eV (root mean square; 4% of that gap), and 81 formation energies by 0.06, but 20 others, in which more than five atoms move over 0.5 Å, by 0.18 (15%). Where the ionised vacancy barely stays at its site, how far it settles depends on the search. ", "lab_check": "Nothing that this method gives for defects in this film has been checked against measurements. Against six measured amorphous oxides with Sn or Mg, HSE06's gaps were on average 31% too narrow, and HISS's and DD-PBE0's 12 and 15% off (root mean squares). What follows is of the same method in oxides of In, Ga and Zn alone. We found no measured thermodynamic level or formation energy of this defect in an amorphous film, so those and their trends with composition are unchecked. In crystalline ZnO, each method makes the vacancy deep, with no stable +1 charge, as is observed. Its filled level's depth there was 32% (1.0 eV) less than its absorption peak's energy in HSE06, which misses our bar of 0.8 eV, and 9 to 11% less in DD-PBE0 and HISS. With no bar set, 53 neutral vacancies' filled levels in amorphous InGaZnO₄ were compared with the mean optical depths of states in two sorts of transistor, which were put down to vacancies only by comparison with DFT. On average HSE06's were 17 and 31% too shallow, DD-PBE0's 36 and 13% too deep, and HISS's within 15%. HSE06's gap of amorphous InGaZnO₄ is 21% under measured ones, and DD-PBE0's and HISS's are 8 to 9% over.", "cell": {"atoms": "In50 Y10 O90", "side_Å": 12.63, "film's_density_g/cm³": 6.63}, "site": "cell 1, site 140 (In3Y), an O that was chosen at random, apart from its cell's others", "that_O_in_the_perfect_film": {"its_metals_(and_how_many_O_each_has)": "In at 2.12 Å (5 O), In at 2.13 Å (5 O), In at 2.27 Å (6 O), Y at 2.39 Å (7 O)", "Bader_charge_e": -1.28, "electron's_potential_energy_over_the_mean_at_O_eV": -0.11, "atoms_within_3.5_Å_xyz": "O 0.00 0.00 0.00; In 0.63 -1.66 1.16; In 0.82 1.46 1.32; In -2.04 0.01 -1.01; Y 0.77 -1.11 -1.97; O -1.20 -2.08 -1.15; O -0.55 0.64 -2.58; O 2.25 -1.74 -0.24; O -1.45 -1.63 1.93; O 2.72 1.01 0.65; O -0.94 2.54 1.39; O 0.19 0.80 3.27"}, "cell's_gap_eV": {"r²SCAN": 1.58, "HSE06": 2.46, "DD-PBE0": 3.14, "HISS": 3.31, "HSE06, relaxed": 2.53}, "calculated_static_permittivity_in_the_correction": 16.1, "charges": [{"charge": "+2", "starting_structures": "27, of which 10 went to another place or bonding", "has_settled_at_another_O_site": {"its_metals_(and_how_many_O_each_has)": "In at 2.11 Å (5 O), In at 2.18 Å (6 O), In at 2.25 Å (6 O), Y at 2.27 Å (7 O)", "Bader_charge_e": -1.32, "electron's_potential_energy_over_the_mean_at_O_eV": -0.18}, "from_the_chosen_site_Å": 2.71, "film's_change": {"furthest_move": "O by 1.68 Å", "move_over_0.5_Å": "8 O and 3 In", "bonds_broken": "9 In–O", "bonds_made": "7 In–O and 1 Y–O"}, "atoms_within_3.5_Å_xyz": "O 0.23 0.00 1.64; In -0.06 1.95 0.58; O -0.18 1.64 -1.46; Y 1.26 -1.75 0.52; O 0.46 -1.80 -1.55; In -1.70 -0.90 1.91; In -0.08 0.04 -2.75; O -2.04 1.93 1.07; O -0.56 -2.74 1.45; O -2.75 -1.54 0.19", "formation_energy_eV": {"r²SCAN": 2.9, "HSE06": 2.87, "DD-PBE0": 3.49, "HISS": 3.79, "HSE06, relaxed": 2.93}, "of_which_the_images'_correction_in_r²SCAN_eV": 0.24, "a_lower_form_one_hop_away": {"hop": "the vacancy moves", "barrier_in_r²SCAN_eV": 0.63, "formation_energy_eV": {"r²SCAN": 2.48, "HSE06": 2.41, "DD-PBE0": 3.04, "HISS": 3.25, "HSE06, relaxed": 2.48}}, "formation_energy_at_the_chosen_site,_before_it_settles_eV": {"r²SCAN": 3.35, "HSE06": 3.27, "DD-PBE0": 3.9, "HISS": 4.18, "HSE06, relaxed": 3.35}}, {"charge": "+1", "starting_structures": "6, of which 1 gave electrons to the conduction band", "trapped_electrons": {"of_the_highest_filled_level": "In with 4 O has 20% (and gains 0.35 e), In with 4 O has 13% (and gains 0.22 e)", "closest_of_those_metals": "In–In at 3.00 Å, against 3.13 in the perfect film"}, "film's_change": {"furthest_move": "O by 1.31 Å", "move_over_0.5_Å": "3 O", "bonds_broken": "3 In–O", "bonds_made": "1 In–O"}, "trapped_electrons'_Kohn–Sham_level_eV": {"r²SCAN": -0.32, "HSE06": -0.74, "DD-PBE0": -1.38, "HISS": -1.23, "HSE06, relaxed": -0.81}, "formation_energy_eV": {"r²SCAN": 3.3, "HSE06": 3.11, "DD-PBE0": 3.44, "HISS": 3.78, "HSE06, relaxed": 3.15}, "of_which_the_images'_correction_in_r²SCAN_eV": 0.06}, {"charge": "0", "starting_structures": "35", "trapped_electrons": {"of_the_highest_filled_level": "In with 3 O has 21% (and gains 0.72 e), In with 4 O has 12% (and gains 0.35 e)", "closest_of_those_metals": "In–In at 2.77 Å, against 3.13 in the perfect film"}, "film's_change": {"furthest_move": "O by 0.96 Å", "move_over_0.5_Å": "2 O and 2 In", "bonds_broken": "3 In–O and 1 Y–O", "bonds_made": "3 In–O"}, "atoms_within_3.5_Å_xyz": "In 0.48 0.85 1.26; Y 0.75 -1.19 -2.04; In 1.20 -1.82 1.25; In -2.25 0.08 -1.15; O -1.25 -1.88 -1.15; O -0.56 0.65 -2.43; O 2.38 -1.44 -0.49; O -1.54 -1.44 1.93; O 2.56 1.06 0.85; O -0.85 2.47 1.32", "trapped_electrons'_Kohn–Sham_level_eV": {"r²SCAN": -0.52, "HSE06": -1.01, "DD-PBE0": -1.66, "HISS": -1.46}, "formation_energy_eV": {"r²SCAN": 3.21, "HSE06": 2.84, "DD-PBE0": 2.86, "HISS": 3.16}}], "level_(+2/0)_from_the_conduction_edge_eV": {"r²SCAN": 0.16, "HSE06": -0.01, "DD-PBE0": -0.32, "HISS": -0.32}, "that_level_with_the_lower_forms_one_hop_away_eV": {"r²SCAN": 0.37, "HSE06": 0.21, "DD-PBE0": -0.09, "HISS": -0.04}, "stable_charge_at_the_conduction_edge,_before_any_hop": {"r²SCAN": "+2", "HSE06": "0", "DD-PBE0": "0", "HISS": "0"}, "those_methods_agree_on_it": false, "levels_with_every_charge_at_the_chosen_site_eV": {"(+2/0)": {"r²SCAN": -0.07, "HSE06": -0.22, "DD-PBE0": -0.52, "HISS": -0.51}, "(+2/+1)": {"r²SCAN": -0.05, "HSE06": -0.16, "DD-PBE0": -0.46, "HISS": -0.39, "HSE06, relaxed": -0.2}, "(+1/0)": {"r²SCAN": -0.08, "HSE06": -0.27, "DD-PBE0": -0.58, "HISS": -0.63}}, "correlation_energy_U_there,_the_second_electron's_level_less_the_first's_eV": {"r²SCAN": -0.03, "HSE06": -0.11, "DD-PBE0": -0.12, "HISS": -0.23}, "repeats": [{"method": "Exact exchange with RPA correlation in our DFT code, on r²SCAN's orbitals, with a screening cutoff of 200 eV and at the same k-point and structures. The program warns of so coarse a mesh, but in one InGaZnO₄ cell a 2×2×2 one moved a level and two barriers by under 0.01 eV (about 1% of a barrier). The gap and the edge are G₀W₀'s, on r²SCAN, with a 2×2×2 mesh and a screening cutoff of 100 eV, and the images' correction is r²SCAN's.", "cell's_gap_eV": 2.75, "level_(+2/0)_from_the_conduction_edge_eV": -0.32}], "notes": ["At charge +2, the film doesn't go back once the defect is undone, but in r²SCAN stays 0.06 eV over where it began.", "At charge +1, in r²SCAN, the highest filled level lies over the conduction edge or within 0.6 eV of it, so in a larger cell the band may take its electrons.", "At charge +1, the program warns of unconfirmed_state in r²SCAN, HSE06, DD-PBE0, HISS and relaxed HSE06.", "At charge 0, relaxing in HSE06 led to another structure, with a move of 0.8 Å, so that has no value.", "At charge 0, the film doesn't go back once the defect is undone, but in r²SCAN stays 0.11 eV over where it began.", "In HSE06, the other charge is the stable one after that hop."], "note_on_the_runs": "A run of rough relaxations has up to four, with the time of all and the steps of the longest.", "run_times": ["rough r²SCAN relaxations of a search, in our DFT code, 52 runs (149 to 150 atoms): 58 to 1,642 s each on 4 vCPUs (AMD EPYC, AMD EPYC 9755, Intel Xeon).", "relaxations with a learned potential, and not DFT, 2 runs (149 atoms): 5 to 11 s each on one shared H100.", "r²SCAN relaxation and single point, in our DFT code, 7 runs (149 to 150 atoms): 231 to 870 s each on 8 vCPUs (AMD EPYC 9755).", "single points in HSE06, DD-PBE0, HISS, with the search for lower states, in our DFT code, 5 runs (149 to 150 atoms): 44 to 194 s each on one H100.", "HSE06 relaxation and single point, in our DFT code, 5 runs (149 to 150 atoms): 20 to 77 s each on one H100.", "the molecule O₂ in each method, in our DFT code (2 atoms): 44 s on one H200.", "r²SCAN force constants by finite differences, in our DFT code (150 atoms): 217 s on 8 vCPUs (AMD EPYC 9755).", "single point with r²SCAN, then GW, in our DFT code (150 atoms): 37 s on one H100.", "single point with r²SCAN, then the RPA, in our DFT code, 2 runs (149 atoms): 78 to 81 s each on one H100.", "single points in r²SCAN, HSE06, DD-PBE0, HISS, with the search for lower states, in our DFT code (150 atoms): 115 s on one H100.", "single points in HSE06, with the search for lower states, in our DFT code (150 atoms): 36 s on one H100."]}